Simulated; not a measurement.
{"formula": "Ti4Ir5In", "space_group": "P4/mmm", "property": "electric field gradients and quadrupole couplings", "method": {"name": "r²SCAN", "program": "dft", "known_error": "These runs use's own PAW data, which differ from the ground state's."}, "notes": ["The gradients are for atoms at rest. Vzz is the tensor's principal value of largest size. A coupling is the size of eQVzz/h, for the isotope's tabulated quadrupole moment Q (Stone, IAEA, INDC(NDS)-0833, 2021). A site's number counts its element's sites in the structure's order.", "Spin–orbit coupling is left out, which can move the gradients at and beside Ir and In. In our tests it moved some heavy elements' by next to nothing, and Bi's in Bi₂Se₃ by over half."], "caution": "Some of these results are doubtful; see the notes after them.", "values": {"sites": {"Ti1": {"Vzz_1e21_V_per_m2": 0.19, "asymmetry": 0.0, "isotope": "49Ti", "quadrupole_coupling_size_MHz": 1.16, "highest_NQR_line_MHz": 0.249}, "Ti2": {"Vzz_1e21_V_per_m2": 0.85, "asymmetry": 0.0, "isotope": "49Ti", "quadrupole_coupling_size_MHz": 5.1, "highest_NQR_line_MHz": 1.09}, "Ir1": {"Vzz_1e21_V_per_m2": -16.6, "asymmetry": 0.0, "Vzz_axis": "along c (towards a neighbouring Ir)", "isotope": "191Ir", "quadrupole_coupling_size_MHz": 327, "highest_NQR_line_MHz": 164}, "Ir2": {"Vzz_1e21_V_per_m2": -15.7, "asymmetry": 0.0, "Vzz_axis": "along c (towards a neighbouring Ir)", "isotope": "191Ir", "quadrupole_coupling_size_MHz": 309, "highest_NQR_line_MHz": 155}, "Ir3": {"Vzz_1e21_V_per_m2": -3.76, "asymmetry": 0.0, "Vzz_axis": "along c (towards a neighbouring Ir)", "isotope": "191Ir", "quadrupole_coupling_size_MHz": 74.2, "highest_NQR_line_MHz": 37.1}, "In": {"Vzz_1e21_V_per_m2": -3.3, "asymmetry": 0.0, "isotope": "115In", "quadrupole_coupling_size_MHz": 61.6, "highest_NQR_line_MHz": 10.3}}}, "structure": {"cell": {"a": 3.212, "c": 14.89}, "sites": [["Ti", "2g", 0, 0, 0.0974], ["Ti", "2g", 0, 0, 0.2956], ["Ir", "1c", 0.5, 0.5, 0], ["Ir", "2h", 0.5, 0.5, 0.1946], ["Ir", "2h", 0.5, 0.5, 0.3878], ["In", "1b", 0, 0, 0.5]], "relaxed_in": "r²SCAN", "starting_structure": "a calculated one from the Alexandria database"}, "ground_state": {"method": "r²SCAN", "program": "dft", "energy_above_hull_meV_per_atom": 107, "magnetic_order": "none"}, "notes_on_the_results": {"notes": ["By Löwdin's projections in the DFT code, Ir1's d orbitals hold 8.02 electrons, and dxy + dx²−y² − (dxz + dyz)/2 − dz² is +0.08, with z along the axis of Vzz; Ir2's d orbitals hold 8.02 electrons, and dxy + dx²−y² − (dxz + dyz)/2 − dz² is +0.08, with z along the axis of Vzz; Ir3's d orbitals hold 8.13 electrons, and dxy + dx²−y² − (dxz + dyz)/2 − dz² is +0.08, with z along the axis of Vzz. These counts move charge from anions to cations, so they compare only between sites with like neighbours, and to about 0.03 electron. A positive imbalance makes Vzz more positive, but uneven p orbitals, which aren't counted, often outweigh it.", "The gradient at Ir1, Ir2 and Ir3 is less sure than the known error says.", "At Ti1, Ti2 and In, a coarser mesh of k-points may change the gradient by up to a quarter, or by 0.04 × 10²¹ V/m² where it is small."]}, "run_times": {"this_property": ["r²SCAN single point with electric field gradients (10 atoms, 2,592 k-points): 93 s on 4 vCPUs (Intel Xeon).", "r²SCAN single point with electric field gradients on a coarser k-mesh as a check (10 atoms, 1,176 k-points): 35 s on 4 vCPUs (Intel Xeon).", "r²SCAN single point (10 atoms, 576 k-points): 48 s on 4 vCPUs (Intel Xeon).", "Together these used 12 vCPU-minutes."]}}